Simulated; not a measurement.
{"formula": "LaIrAuSn2", "space_group": "P2_1/m", "property": "relaxed structure and formation energy", "method": {"name": "r²SCAN", "program": "dft", "known_error": "On alloys and other crystals with few anions or none in our tests, it missed measured formation enthalpies by 0.05 eV per atom and volumes by 1.5% on average. Its competing phases and elements may have used any of our builds. Put on one zero, their energies agreed within 0.13 meV per atom in nine of ten, but about one magnetic run in fifty ended in another state."}, "notes": ["A learned potential took the relaxation's first steps, and DFT finished it. No distortion of lower symmetry was looked for, except any that an order of spins or orbitals brings, so the crystal may be unstable against one.", "The values with spin–orbit coupling rest on a further run, with no atom moved. All the others leave it out.", "The hull is built from a list of measured and predicted phases of these elements, in the same method. Most of those were relaxed by a learned potential and then loosely by DFT, which in a few left the potential's cell as it was.", "In our tests the cohesive energies of 22 transition metals missed by 0.4 eV per atom on average, and a compound carries its elements' errors in proportion.", "The states at the Fermi level are averaged over about 0.1 eV.", "A label such as Sn1 counts that element's sites, in the structure's order.", "The formation energy is relative to double hcp La, fcc Ir, fcc Au and grey Sn.", "Our list of phases has no other structure of this formula, so none was compared.", "r²SCAN puts grey tin, the reference for Sn, about 0.1 eV per atom too far below white tin, the metal (against the real difference in Mehl et al., arXiv:2010.07168). So a metal's formation energy can be about 0.1 eV too high for each Sn atom, as our fit to measured intermetallics also finds, with a wide scatter. That changes its energy above the hull only where elemental Sn is a competing phase."], "values": {"formation_energy_eV_per_atom": -0.717, "energy_above_hull_meV_per_atom": 0, "cohesive_energy_eV_per_atom": 4.92, "band_gap_eV": 0.0, "states_at_fermi_level_per_eV_per_atom": 0.49, "unenhanced_sommerfeld_coefficient_mJ_per_K2_per_mol_of_atoms": 1.16, "density_g_per_cm3": 10.98, "volume_Å3_per_atom": 23.15, "magnetic_order": "none", "formation_energy_with_spin_orbit_eV_per_atom": -0.715, "band_gap_with_spin_orbit_eV": 0.0, "states_at_fermi_level_with_spin_orbit_per_eV_per_atom": 0.49, "dimensions_of_bonding": 3, "is_polar": false, "nearest_neighbours_Å": {"Ir–Sn": 2.56, "Au–Sn": 2.76, "La–Au": 3.43}, "neighbours": {"La": "4 Au (1 at 3.43, 2 at 3.57 and 1 at 3.76 Å), 8 Sn at 3.46 to 3.55 Å and 4 Ir (2 at 3.51 and 2 at 3.58 Å) [1 more Sn at 4.25 Å]", "Ir": "5 Sn (1 at 2.56, 3 at 2.66 and 1 at 2.67 Å) and 4 La (2 at 3.51 and 2 at 3.58 Å)", "Au": "4 Sn (1 at 2.76 and 3 at 2.78 Å), 2 Au at 3.07 Å and 4 La (1 at 3.43, 2 at 3.57 and 1 at 3.76 Å) [2 more Au at 3.50 Å]", "Sn1": "1 Ir at 2.56 Å, 4 Au (1 at 2.76 and 3 at 2.78 Å) and 4 La (2 at 3.46 and 2 at 3.53 Å)", "Sn2": "4 Ir (3 at 2.66 and 1 at 2.67 Å), 4 Sn (2 at 3.26 and 2 at 3.30 Å) and 4 La (2 at 3.51, 1 at 3.52 and 1 at 3.55 Å)"}, "lowest_mixture_of_other_formulas": [{"formula": "LaIr2Sn4", "space_group": "Pnma", "share_of_atoms": 0.482, "formation_energy_eV_per_atom": -0.604, "structure_is_by_analogy": true}, {"formula": "LaAuSn", "space_group": "P6_3mc", "share_of_atoms": 0.186, "formation_energy_eV_per_atom": -0.956, "structure_is_from": "the Materials Project"}, {"formula": "La14Au51", "space_group": "P-6", "share_of_atoms": 0.176, "formation_energy_eV_per_atom": -0.712, "structure_is_from": "the Materials Project"}, {"formula": "LaIr2Sn2", "space_group": "P4/nmm", "share_of_atoms": 0.155, "formation_energy_eV_per_atom": -0.68, "structure_is_by_analogy": true}], "energy_above_that_mixture_meV_per_atom": -17}, "structure": {"cell": {"a": 4.653, "b": 4.624, "c": 10.762, "beta": 90.7}, "sites": [["La", "2e", 0.2342, 0.25, 0.2536], ["Ir", "2e", 0.2506, 0.25, 0.6216], ["Au", "2e", 0.7824, 0.25, -0.0007], ["Sn", "2e", 0.2803, 0.25, 0.8597], ["Sn", "2e", 0.7476, 0.25, 0.5009]], "relaxed_in": "r²SCAN", "before_relaxation": {"source": "a calculated one from the Open Quantum Materials Database", "space_group": "P2_1/m", "cell": {"a": 4.681, "b": 4.664, "c": 10.812, "beta": 90.68}, "sites": [["La", "2e", 0.2318, 0.25, 0.2538], ["Ir", "2e", 0.2497, 0.25, 0.6208], ["Au", "2e", 0.788, 0.25, 0.001], ["Sn", "2e", 0.2871, 0.25, 0.8586], ["Sn", "2e", 0.7473, 0.25, 0.5004]]}}, "notes_on_the_results": {"notes": ["The relaxed crystal is itself among the listed phases, one from OQMD.", "No lower state came from starting with parallel or opposed spins."]}, "run_times": {"relaxation_and_ground_state": ["The learned potential PET-MAD, first guess at the structure, which DFT may not use (10 atoms): 11 s on 4 vCPUs (AMD EPYC).", "r²SCAN single point, 3 runs (10 atoms): from 17 s (144 k-points, light settings) to 20 s (50 k-points, spin-polarised) on 4 vCPUs (AMD EPYC), summing to 54 s.", "r²SCAN single point, 9 runs: from 8 s (10 atoms, 144 k-points, spin-polarised, light settings) to 32 s (20 atoms, 72 k-points, spin-polarised, light settings) on 16 vCPUs (AMD EPYC), summing to 2.5 min.", "r²SCAN relaxation (10 atoms, 168 k-points, 5 steps): 18 s on 16 vCPUs (AMD EPYC).", "r²SCAN single point with band energies (10 atoms, 196 k-points, bands at 265 k-points): 20 s on 16 vCPUs (AMD EPYC).", "r²SCAN single point with density of states (10 atoms, 96 k-points, 768-point k-mesh for the density of states): 13 s on 16 vCPUs (AMD EPYC).", "r²SCAN+SOC single point with density of states (10 atoms, 96 k-points, 768-point k-mesh for the density of states): 56 s on 16 vCPUs (AMD EPYC).", "Together these used 73 vCPU-minutes."]}}